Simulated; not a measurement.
{"formula": "Ag2In2TeS3", "space_group": "C2", "property": "large polarons", "method": {"name": "r²SCAN+rVV10, by Fröhlich's model and Feynman's solution of it, from the band masses, the Born charges and the vibrations at Γ, with the response to a field in r²SCAN", "program": "dft", "known_error": "In our tests on six simple semiconductors and halides, the electrons' coupling lay within 20% of the value that follows from measurements in five (listed by Devreese, arXiv:cond-mat/0004497) and was half of it in CuCl (whose measured phonon we took from memory), and holes, edges of d or f bands and compounds of Pb, Bi or Po weren't tested."}, "notes": ["Spin–orbit coupling is left out. Where an edge is made of the levels of In or Te, other than s levels, it can change that carrier's mass severalfold, and the other values change with the mass.", "Masses are in electron masses, at the polar phonons' energy from each band edge, and α is the Fröhlich coupling. The model leaves out short-range forces, which can trap a carrier whatever its α.", "The remaining notes are on the crystal's structure and ground state.", "r²SCAN+rVV10 puts Cu's and Ag's filled d levels too high, so such a compound's gap is typically 0.6 to 1.1 eV too narrow, and can close."], "caution": "Some of these results are doubtful; see the notes after them.", "values": {"electron_frohlich_coupling": 0.297, "electron_polaron_binding_meV": 8.6, "electron_polaron_mass_m_e": 0.12, "hole_frohlich_coupling": 0.606, "hole_polaron_binding_meV": 18, "hole_polaron_mass_m_e": 0.52, "mean_longitudinal_polar_phonon_meV": 29}, "structure": {"cell": {"a": 13.012, "b": 5.93, "c": 6.091, "beta": 116.75}, "sites": [["Ag", "4c", 0.1423, 0, 0.8636], ["In", "4c", 0.1276, 0.4635, 0.3885], ["Te", "2a", 0, 0.7439, 0], ["S", "2b", 0, 0.2295, 0.5], ["S", "4c", 0.2488, 0.2185, 0.2667]], "relaxed_in": "r²SCAN+rVV10", "starting_structure": "a calculated one, made by putting other elements into a structure from the Materials Project or the Crystallography Open Database and relaxing it with the learned potential PET-OMat"}, "ground_state": {"method": "r²SCAN+rVV10", "program": "dft", "energy_above_hull_meV_per_atom": 43, "magnetic_order": "none"}, "notes_on_the_results": {"notes": ["ε∞ is 7.42 and ε₀ is 10.5, and 1/ε∞ − 1/ε₀, as a mean over directions, is 0.0396. The longitudinal polar modes that screen most lie between 16 and 41 meV.", "Electrons, at Γ: the conductivity mass is 0.11, and α uses ⟨√m⟩² = 0.11. Summed over the polar modes, α is 0.30, and with a mean phonon of 29 meV the length √(ħ/2mω) is 34.4 Å. The polaron is bound by 8.6 meV, and its mass is 0.12.", "Holes, at Γ: the conductivity mass is 0.45, and α uses ⟨√m⟩² = 0.47. Summed over the polar modes, α is 0.61, and with a mean phonon of 29 meV the length √(ħ/2mω) is 16.7 Å. The polaron is bound by 17.7 meV, and its mass is 0.52. With the band's anisotropy, the coupling adds to the polaron's mass, to first order, as α = 0.83 would in a round band. By direction and band, the masses run from about 0.12 to 0.95 or more, so one mass stands for them only roughly.", "Each band within 0.12 eV of an edge is calculated out to 0.4 Å⁻¹ from it, and interpolated smoothly between the calculated directions. The conductivity mass is from the carriers' mean squared speed in those bands, by Boltzmann's weights. Their kT is set to two fifths of the phonons' energy, so that a parabolic band's current would be carried at that energy.", "For the coupling and the range of masses, a band is taken as a parabola in each direction, which understates α and the polaron's mass where it flattens further out. Where it doesn't reach the phonons' energy, the parabola is fitted where it comes nearest to that, and is rough. In the coupling, a split-off band counts by its Boltzmann factor at 300 K, or is left out if it's over 0.04 eV away and flat in some direction. A polaron's mass is the conductivity mass times the factor that Feynman's whole solution gives for the ellipsoid that best fits its band.", "With so narrow a calculated gap, ε∞ and a light band's mass can be far off, and the polarons' values with them."]}, "run_times": {"this_property": ["r²SCAN+rVV10 finite-difference Γ-point phonons with their ground state (8 atoms, 200 k-points): 2.0 min on 16 vCPUs (AMD EPYC).", "r²SCAN DFPT permittivity and Born charges with their ground state (8 atoms, 200 k-points, further k-points of its own for the field's response): 75 s on 16 vCPUs (AMD EPYC).", "r²SCAN+rVV10 single point with band energies (8 atoms, 120 k-points, bands at 105 k-points): 10 s on 16 vCPUs (AMD EPYC).", "r²SCAN+rVV10 single point with band energies (8 atoms, 120 k-points, bands at 15 k-points): 14 s on 4 vCPUs (AMD EPYC).", "Together these used 56 vCPU-minutes."]}}